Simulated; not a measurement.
{"formula": "V4W3Fe", "space_group": "P4/mmm", "property": "Bader charges", "method": {"name": "r²SCAN, with Bader's analysis of the density", "program": "our DFT code", "known_error": "In our tests on over 100 crystals, our DFT code's and VASP's mean charges of an element differed by 0.01 e in the median, and by about 0.3 e at most, in perchlorates, where our DFT code's match a calculation with all the electrons."}, "notes": ["Sites are numbered by element in the order of the structure's list, and are given only where an element's atoms differ by 0.05 e or more.", "A Bader charge is not an oxidation state: in a salt it's usually smaller, and in an alloy it also counts how the atoms share the space.", "Our own script averages the atoms' charges, and gives any maximum of the density on a bond between two like atoms of a non-metal or metalloid to those atoms.", "Electrons between the atoms, as in an electride, count as an atom's unless the density has a maximum there.", "The values leave out spin–orbit coupling.", "The remaining notes are on the crystal's structure and ground state.", "r²SCAN puts the magnetic metals Cr, Fe and Co too low in energy beside many of their compounds, so one that has been made can seem unstable, most of all where that element is among its competing phases.", "r²SCAN can give a metal moments that are too large, or that the real one lacks, and can choose the wrong order."], "caution": "The crystal's structure or ground state is in some doubt; see the notes after the results.", "structure": {"cell": {"a": 3.045, "c": 12.094}, "sites": [["V", "2g", 0, 0, 0.128], ["V", "2g", 0, 0, 0.3811], ["W", "1c", 0.5, 0.5, 0], ["W", "2h", 0.5, 0.5, 0.2552], ["Fe", "1d", 0.5, 0.5, 0.5]], "relaxed_in": "r²SCAN", "starting_structure": "a calculated one from the Alexandria database"}, "values": {"mean_charges_e": {"V": 0.75, "W": -0.76, "Fe": -0.72}, "charges_of_unlike_sites_e": {"W1": -0.72, "W2": -0.78}, "mean_basin_volumes_Å3": {"V": 10.3, "W": 18.6, "Fe": 15.0}}, "ground_state": {"method": "r²SCAN", "program": "our DFT code", "energy_above_hull_meV_per_atom": 24, "magnetic_order": "antiferromagnetic", "kind_of_order_is_decided_in_this_method": false}, "notes_on_the_results": {"notes": ["The remaining notes are on the crystal's structure and ground state.", "The magnetic order is undecided, since the lowest states are too close to rank with confidence."]}, "run_times": {"this_property": ["Our DFT code, r²SCAN single point with Bader charges (16 atoms, 392 k-points, spin-polarised): 41 s on 16 vCPUs (AMD EPYC)."]}}